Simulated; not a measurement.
{"material": "amorphous SiO₂/largely crystalline HfO₂ with an oxide layer of 75% Pb and 25% Sm", "family": "dipole layers between amorphous silica and largely crystalline hafnia", "design": {"dopant": "Pb", "codopant": "Sm", "share": 25}, "added_cations_1e14_per_cm2": {"Pb": 5.44, "Sm": 1.81}, "method": "Learned potentials made this structure. NEP89 quenched the two films, and PET-MAD relaxed them, and then, with every mass set to 25 u, melted the middle of the stack at 5000 K, held it at 3200 K for 4.5 ps, cooled it to 1400 K in 9 ps and then to 100 K, and relaxed it. r²SCAN in our DFT code at 500 eV (PAW, Γ point, dipole correction) then relaxed it for up to 12 steps, towards 0.12 eV/Å. Atoms tagged 0 stayed where the potentials put them, and those tagged 2 moved as one body. The undoped stacks' and crystalline oxides' values were calculated beforehand in our DFT code, with the same PAW files. A threshold shift is the vacuum step of a blank, which is the same stack with a layer of HfO₂, less this stack's. The learned potential is poor for open 4f shells, so it melted Y in place of Sm, and only the DFT relaxation tells the two apart. There Sm is trivalent, with its 4f electrons held in the core, so their levels are left out of the gap.", "check_against_measurements": "This method missed its check: for six elements, differences between mean shifts were 0.32 V off, where 0.25 was allowed and predicting no change gives 0.44. That supports a large change's direction, and not its size. The other quantities are unchecked. No measured shift was compared for Pb. No measured shift was compared for Sm.", "limits": "There is no silicon channel, gate metal or fixed charge, and the layer was put at the interface by hand. The potentials have no explicit long-range electrostatics. PET-MAD's energies favour large dipoles more than r²SCAN's do, so it probably exaggerates differences between layers. The slab's free faces can set its gap. The melt's height is fixed by an assumed volume for each oxide, which the added thickness mostly repeats.", "note": "This is one small glass. Its step scatters from glass to glass by 0.6 to 1.2 V, depending on the layer, so only the mean of many is a prediction. A state's shares are as our DFT code divides it among the atoms, and another division would give other shares.", "caution": "Some of these results are doubtful; see the notes after them.", "zero_of_the_shifts": "The blank only adds HfO₂ to HfO₂, which should shift nothing, yet its vacuum step lies 0.26 ± 0.05 V from that of the stack with no layer, for an unknown cause. So the zero of these shifts is unsure by about that much, and those from the blank were mostly more negative than the measured ones.", "threshold_shift_of_all_cells_V": {"mean": -0.701, "standard_error": 0.072, "cells": 126, "mean_from_the_stack_with_no_layer": -0.436}, "r2SCAN": {"vacuum_step_hafnia_less_silica_eV": -0.348, "slab_gap_eV": 3.103, "highest_filled_state_shares": {"Si": 0.0, "O": 0.94, "Hf": 0.05, "Pb": 0.0, "Sm": 0.0}, "lowest_empty_state_shares": {"Si": 0.02, "O": 0.34, "Hf": 0.02, "Pb": 0.62, "Sm": 0.0}, "threshold_shift_V": -1.564, "largest_force_left_eV_per_angstrom": 0.1, "dopants": {"Pb": {"effective_coordination_number": 3.72, "oxygen_bond_angstrom": 2.353, "share_of_its_oxygens_on_Si": 0.35, "share_of_its_oxygens_on_Hf": 0.74}, "Sm": {"effective_coordination_number": 4.83, "oxygen_bond_angstrom": 2.279, "share_of_its_oxygens_on_Si": 0.0, "share_of_its_oxygens_on_Hf": 1.0}}, "Si_O_Si_bridges": 43, "oxygens_on_one_Si": 10, "O_O_bonds": 0}, "structure_from_the_learned_potentials": {"cell_angstrom": [10.5, 10.5, 30.0], "elements": "Si Si O O O O Si Si O Si Si Si O O Si O O O O O Si Si Si O Si Si O O Si Si O Si O O O O O Si Si O O O O O O O O O O O Si O Si O O O Si O O O Si O O O O O O O O Si Si O O O O O O O O Hf Hf O Hf Hf O O Hf O O Hf Hf O O O Hf O O O O O O O Hf O O Hf Hf Hf Hf O O Hf Hf O O O Hf Hf O O O O O O Hf O O Hf Hf O O O O Hf O O Hf O O O Hf O Hf O Pb O Sm Pb Pb Pb O O O O O Sm O Pb O Pb O", "tags": "01010001011101111101010101100000111011110001101110110101101000011001101012222211222222211221121212121111111222211221222111212212121221111122111111111111111111111", "positions_angstrom": [[0.085, 1.847, 6.488], [1.027, 8.079, 9.508], [5.733, 1.923, 9.151], [1.316, 3.133, 11.664], [9.48, 2.924, 5.857], [9.494, 8.159, 6.428], [8.336, 3.964, 6.484], [2.175, 8.3, 12.415], [6.788, 7.422, 6.199], [2.68, 3.937, 11.134], [6.843, 1.73, 10.334], [3.339, 1.114, 15.059], [6.843, 3.628, 5.91], [2.312, 6.753, 12.947], [4.888, 7.892, 11.496], [3.516, 4.36, 12.403], [4.81, 6.503, 12.316], [1.522, 9.223, 13.537], [8.656, 5.58, 6.38], [9.595, 8.68, 15.131], [0.212, 9.227, 6.78], [0.362, 4.396, 11.108], [4.4, 2.756, 8.756], [9.872, 3.796, 10.031], [8.275, 7.118, 6.86], [8.753, 7.381, 9.919], [1.326, 8.602, 11.023], [4.267, 8.167, 5.417], [3.259, 9.254, 6.167], [3.869, 7.798, 8.536], [1.657, 8.867, 6.056], [5.261, 3.991, 6.17], [8.481, 2.284, 13.206], [8.098, 6.281, 10.889], [3.676, 8.823, 12.033], [4.216, 2.88, 5.546], [2.122, 0.392, 15.892], [8.354, 8.42, 14.187], [8.559, 5.81, 12.368], [3.579, 3.193, 10.057], [1.594, 2.156, 5.939], [10.28, 0.24, 6.292], [2.362, 7.375, 8.964], [4.78, 7.834, 9.875], [3.719, 2.456, 16.021], [8.092, 7.309, 8.481], [8.356, 1.691, 9.717], [2.824, 1.603, 13.622], [6.574, 2.848, 11.468], [3.715, 9.208, 7.738], [7.188, 3.17, 12.963], [8.554, 8.868, 10.552], [5.203, 6.975, 6.096], [6.092, 3.113, 14.163], [8.313, 3.641, 8.065], [6.328, 8.428, 11.899], [7.482, 9.487, 11.603], [0.012, 2.103, 8.09], [10.318, 7.023, 9.711], [4.516, 6.73, 7.536], [3.172, 1.799, 6.216], [5.078, 5.465, 5.471], [3.427, 1.845, 7.827], [10.072, 5.203, 12.239], [1.719, 5.126, 10.515], [3.462, 0.288, 5.66], [4.916, 3.97, 7.783], [7.024, 8.376, 15.138], [6.74, 0.285, 11.047], [9.313, 2.744, 8.958], [3.63, 5.782, 13.176], [0.502, 9.185, 8.398], [0.055, 0.979, 19.178], [4.4, 4.268, 22.77], [1.924, 2.513, 24.528], [4.733, 6.018, 24.582], [9.983, 2.511, 24.582], [1.924, 6.015, 24.529], [3.081, 7.999, 18.771], [9.503, 4.129, 20.343], [3.29, 9.515, 23.055], [7.173, 9.516, 24.526], [5.878, 7.764, 24.156], [0.626, 4.26, 24.157], [4.4, 0.766, 22.771], [1.873, 7.766, 22.569], [0.626, 7.761, 24.156], [5.851, 6.534, 19.741], [5.568, 1.858, 19.765], [0.629, 0.761, 24.158], [8.541, 9.514, 23.055], [0.322, 7.773, 19.147], [5.857, 3.07, 17.289], [9.653, 0.762, 22.77], [5.122, 3.985, 15.594], [7.123, 7.761, 22.569], [1.898, 2.958, 18.218], [1.924, 9.513, 24.528], [0.647, 9.645, 20.727], [7.174, 6.016, 24.529], [5.827, 5.621, 16.57], [3.172, 9.549, 20.88], [4.165, 2.317, 18.279], [7.535, 4.759, 12.953], [2.786, 0.652, 18.79], [1.822, 7.926, 20.394], [2.217, 4.187, 20.29], [3.289, 6.017, 23.055], [5.876, 0.764, 24.157], [4.732, 9.514, 24.582], [7.171, 2.513, 24.527], [4.29, 9.613, 19.023], [9.767, 9.483, 19.154], [9.984, 6.012, 24.58], [1.873, 4.264, 22.572], [3.916, 4.325, 18.926], [8.54, 2.511, 23.056], [8.54, 6.012, 23.055], [4.73, 2.518, 24.583], [8.404, 9.497, 20.936], [3.132, 2.446, 20.911], [0.602, 5.096, 19.516], [9.65, 4.26, 22.771], [8.232, 2.53, 20.908], [3.29, 2.516, 23.055], [7.123, 0.763, 22.571], [10.038, 2.296, 16.56], [5.875, 4.265, 24.158], [1.005, 1.194, 17.429], [7.12, 4.266, 22.572], [8.447, 5.918, 20.912], [1.873, 0.766, 22.57], [9.651, 7.763, 22.768], [7.273, 7.726, 20.381], [8.156, 8.089, 18.652], [2.852, 6.053, 20.909], [7.06, 0.687, 20.441], [0.578, 2.87, 20.793], [4.402, 7.766, 22.768], [9.983, 9.512, 24.582], [1.561, 0.986, 20.532], [0.117, 9.863, 17.299], [5.96, 9.922, 16.158], [5.919, 9.44, 20.206], [0.357, 4.467, 17.321], [3.882, 5.39, 14.702], [7.894, 2.166, 17.506], [7.822, 6.76, 16.82], [1.27, 0.779, 12.413], [9.368, 0.902, 14.648], [8.846, 3.981, 18.473], [8.592, 7.047, 13.376], [5.05, 0.483, 17.646], [8.217, 9.644, 13.06], [8.038, 0.462, 18.762], [4.508, 6.43, 18.132], [5.31, 8.467, 17.474], [1.216, 8.545, 15.839], [4.577, 0.063, 14.942], [6.042, 4.217, 20.456], [7.518, 0.692, 15.872]]}, "structure_after_r2SCAN": {"cell_angstrom": [10.5, 10.5, 30.0], "elements": "Si Si O O O O Si Si O Si Si Si O O Si O O O O O Si Si Si O Si Si O O Si Si O Si O O O O O Si Si O O O O O O O O O O O Si O Si O O O Si O O O Si O O O O O O O O Si Si O O O O O O O O Hf Hf O Hf Hf O O Hf O O Hf Hf O O O Hf O O O O O O O Hf O O Hf Hf Hf Hf O O Hf Hf O O O Hf Hf O O O O O O Hf O O Hf Hf O O O O Hf O O Hf O O O Hf O Hf O Pb O Sm Pb Pb Pb O O O O O Sm O Pb O Pb O", "tags": "01010001011101111101010101100000111011110001101110110101101000011001101012222211222222211221121212121111111222211221222111212212121221111122111111111111111111111", "positions_angstrom": [[0.085, 1.847, 6.488], [1.043, 8.104, 9.518], [5.733, 1.923, 9.151], [1.318, 3.169, 11.668], [9.48, 2.924, 5.857], [9.494, 8.159, 6.428], [8.336, 3.964, 6.484], [2.22, 8.372, 12.392], [6.788, 7.422, 6.199], [2.675, 3.96, 11.117], [6.852, 1.762, 10.332], [3.394, 1.226, 15.012], [6.843, 3.628, 5.91], [2.325, 6.812, 12.875], [4.925, 7.934, 11.481], [3.528, 4.424, 12.356], [4.838, 6.549, 12.302], [1.595, 9.285, 13.531], [8.656, 5.58, 6.38], [9.678, 8.832, 15.092], [0.212, 9.227, 6.78], [0.367, 4.417, 11.092], [4.4, 2.756, 8.756], [9.869, 3.802, 10.028], [8.275, 7.118, 6.86], [8.763, 7.43, 9.914], [1.362, 8.676, 11.004], [4.267, 8.167, 5.417], [3.259, 9.254, 6.167], [3.869, 7.798, 8.536], [1.657, 8.867, 6.056], [5.261, 3.991, 6.17], [8.54, 2.368, 13.192], [8.116, 6.354, 10.91], [3.724, 8.88, 12.008], [4.216, 2.88, 5.546], [2.192, 0.507, 15.871], [8.44, 8.527, 14.156], [8.602, 5.887, 12.381], [3.576, 3.2, 10.049], [1.594, 2.156, 5.939], [10.28, 0.24, 6.292], [2.362, 7.375, 8.964], [4.796, 7.851, 9.86], [3.78, 2.569, 15.952], [8.092, 7.309, 8.481], [8.36, 1.683, 9.7], [2.837, 1.674, 13.576], [6.636, 2.917, 11.434], [3.715, 9.208, 7.738], [7.242, 3.239, 12.936], [8.562, 8.935, 10.493], [5.203, 6.975, 6.096], [6.124, 3.177, 14.112], [8.313, 3.641, 8.065], [6.374, 8.46, 11.869], [7.512, 9.539, 11.581], [0.012, 2.103, 8.09], [10.329, 7.058, 9.729], [4.516, 6.73, 7.536], [3.172, 1.799, 6.216], [5.078, 5.465, 5.471], [3.427, 1.845, 7.827], [10.099, 5.247, 12.221], [1.716, 5.134, 10.469], [3.462, 0.288, 5.66], [4.916, 3.97, 7.783], [7.106, 8.518, 15.094], [6.733, 0.33, 11.059], [9.313, 2.744, 8.958], [3.631, 5.843, 13.133], [0.502, 9.185, 8.398], [0.22, 1.15, 19.171], [4.58, 4.444, 22.769], [2.103, 2.688, 24.527], [4.912, 6.193, 24.581], [10.162, 2.686, 24.582], [2.104, 6.191, 24.528], [3.232, 8.231, 18.747], [9.659, 4.306, 20.348], [3.469, 9.69, 23.054], [7.352, 9.692, 24.526], [6.057, 7.939, 24.156], [0.806, 4.436, 24.157], [4.58, 0.941, 22.77], [2.052, 7.941, 22.568], [0.805, 7.937, 24.156], [6.056, 6.658, 19.672], [5.789, 2.018, 19.682], [0.808, 0.937, 24.157], [8.72, 9.689, 23.054], [0.522, 7.942, 19.115], [5.874, 3.286, 17.23], [9.832, 0.938, 22.769], [5.167, 4.114, 15.508], [7.302, 7.937, 22.569], [2.032, 3.136, 18.162], [2.103, 9.689, 24.527], [0.816, 9.811, 20.728], [7.354, 6.192, 24.528], [5.911, 5.77, 16.405], [3.352, 9.738, 20.868], [4.266, 2.48, 18.261], [7.577, 4.833, 12.957], [2.936, 0.821, 18.769], [1.998, 8.112, 20.387], [2.368, 4.357, 20.326], [3.469, 6.193, 23.054], [6.055, 0.94, 24.156], [4.911, 9.69, 24.581], [7.35, 2.689, 24.526], [4.47, 9.795, 19.012], [9.928, 9.637, 19.162], [10.163, 6.187, 24.579], [2.052, 4.44, 22.571], [4.057, 4.446, 18.989], [8.719, 2.687, 23.055], [8.72, 6.188, 23.054], [4.909, 2.693, 24.582], [8.577, 9.652, 20.943], [3.306, 2.602, 20.898], [0.766, 5.263, 19.523], [9.83, 4.436, 22.77], [8.401, 2.694, 20.886], [3.47, 2.692, 23.054], [7.302, 0.939, 22.57], [10.139, 2.452, 16.545], [6.054, 4.441, 24.158], [1.119, 1.376, 17.419], [7.3, 4.441, 22.571], [8.62, 6.098, 20.916], [2.052, 0.942, 22.569], [9.831, 7.939, 22.767], [7.435, 7.879, 20.379], [8.34, 8.244, 18.672], [3.027, 6.238, 20.89], [7.233, 0.824, 20.456], [0.746, 3.034, 20.796], [4.581, 7.942, 22.768], [10.162, 9.687, 24.581], [1.732, 1.147, 20.533], [0.2, 10.042, 17.272], [6.04, 10.073, 16.112], [6.083, 9.59, 20.201], [0.461, 4.664, 17.312], [3.854, 5.467, 14.666], [7.929, 2.34, 17.568], [7.862, 6.948, 16.813], [1.228, 0.82, 12.46], [9.452, 1.035, 14.698], [8.994, 4.186, 18.482], [8.681, 7.118, 13.397], [5.198, 0.657, 17.596], [8.294, 9.714, 13.0], [8.202, 0.562, 18.784], [4.579, 6.547, 18.086], [5.508, 8.63, 17.465], [1.274, 8.689, 15.875], [4.64, 0.182, 14.895], [6.187, 4.372, 20.468], [7.606, 0.827, 15.863]]}, "notes_on_the_results": {"known_limit": "Where our DFT code holds a lanthanide's 4f shell in the core, it uses pslibrary's PAW files with an added f projector. That projector was set by agreement with VASP, so a repeat in VASP isn't wholly independent. "}, "run_times": ["melt and quench of 2 cells with the learned potential PET-MAD, 64 runs (161 atoms): 2,015 to 6,331 s each on 4 vCPUs (AMD EPYC, Intel Xeon).", "r²SCAN relaxation in our DFT code, 127 runs (161 atoms): 126 to 974 s each on 16 vCPUs (AMD EPYC, Intel Xeon).", "HSE06 single point in our DFT code, 4 runs (161 atoms): 677 to 1,255 s each on 16 vCPUs (AMD EPYC, Intel Xeon)."]}